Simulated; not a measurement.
{"formula": "TiO2", "space_group": "I4_1/amd", "property": "point defect", "of": {"defect": "interstitial Cl"}, "method": {"name": "r²SCAN supercell at one k-point, searched from several starting structures in PBEsol, corrected for its size, and set against HSE06's band edges, with the energies of the states that are stable or nearly so from a larger supercell of 144 atoms", "program": "VASP 6.6.1, with our DFT code for the band edges and the permittivity, and pydefect 0.10.1 for the correction", "known_error": "This sort of defect wasn't checked systematically, but donors' levels deeper than 0.1 eV were 0.4 eV from measured ones on average, and anion vacancies' 0.6 eV; formation energies were 0.5 eV off for Schottky and Frenkel pairs, nearly all in halides, and a like calculation of neutral oxygen vacancies was 0.8 eV off; those tests had no larger supercell."}, "notes": ["Charges from +5 to −1 were calculated, in a supercell of 72 atoms whose images lie 9.6 Å apart. There, at one mean-value k-point, away from Γ, VASP relaxed 27 defect structures with PBEsol, and then, with r²SCAN, the best at each charge that the defect held. A relaxation stops, often at its first step in the second functional, once it is predicted to gain under 4 meV more in the first or 8 meV in the second, and that gain is counted. One that runs out of steps may have up to 50 meV left. The size correction (after Kumagai and Oba) uses a static permittivity of 27 to 57 by axis.", "Each charge's spin was chosen at a k-point that splits degenerate levels, and in PBEsol unless another came close there, so a higher one may be the true one. Only its likeliest places were calculated, so a lower one may have been missed. Only the nearest neighbours are listed, so longer bonds may be left out. In such a compound of Ti, HSE06's gap may be too wide as well as too narrow, and the levels' depths err with it. The edges' error also passes into the formation energies of charged states, and of those with a shallow or localised carrier.", "The remaining notes are on the crystal's structure and ground state.", "The gap in r²SCAN is typically 20 to 30% too narrow, by our tests."], "caution": "Some of these results are doubtful; see the notes after them.", "values": {"host_band_gap_eV": 3.64, "stable_charges": [3, 1, -1], "further_charges_may_be_stable": true, "transition_levels": [{"charges": "+3/+1", "above_valence_band_eV": 1.7, "below_conduction_band_eV": 1.94}, {"charges": "+1/-1", "above_valence_band_eV": 2.21, "below_conduction_band_eV": 1.42}], "formation_energy_with_fermi_level_at_valence_band_top_eV": {"+3": -0.4, "+2": 1.82, "+1": 3.0, "0": 5.33, "-1": 7.43}, "formation_energy_with_fermi_level_in_mid_gap_eV": 4.82, "growth_for_these_energies": {"favours_the_defect": "most", "chemical_potentials_from_elements_at_0_K_eV": {"Cl": -1.2}, "in_equilibrium_with": ["Cl₂ gas at 1000 K and 1 bar"]}, "capture_of_a_carrier": {"charge_before": -1, "captures": "hole", "zero_phonon_line_eV": 2.1, "relaxation_energy_eV": 1.18, "mean_phonon_energy_meV": 44, "huang_rhys_factor": 26.9, "classical_barrier_to_nonradiative_capture_eV": 0.18, "emission_peak_if_radiative_eV": 0.92, "emission_width_at_300_K_eV": 0.64}}, "structure": {"origin_choice": 2, "cell": {"a": 3.778, "c": 9.583}, "sites": [["Ti", "4a", 0, 0.75, 0.125], ["O", "8e", 0, 0.25, 0.0823]], "relaxed_in": "r²SCAN", "starting_structure": "a measured one from the Crystallography Open Database"}, "ground_state": {"method": "r²SCAN", "program": "our DFT code", "energy_above_hull_meV_per_atom": 0, "magnetic_order": "none"}, "notes_on_the_results": {"notes": ["Aligned by the mean electrostatic potential, HSE06's valence-band top lies 0.63 eV below r²SCAN's, and its conduction-band bottom 0.49 eV above r²SCAN's, whose gap is 2.51 eV with the supercell's settings. Unless it is said below, a deep level stays put while those edges move, so its depth changes by that edge's shift.", "With r²SCAN, VASP also relaxed the states that are stable or nearly so in a larger supercell, of 144 atoms whose images lie 12.2 Å apart, and corrected them likewise. That changed their energies by +0.34 eV at +5, +0.14 eV at +4, +0.03 eV at +3, +0.02 eV at +2, 0.00 eV at +1, −0.06 eV at 0 and −0.07 eV at −1. The results include those changes, while the structures, the relaxation that follows a capture and any other state's energy are the first cell's. Counting from the valence-band top, the first cell alone gave (+5/+3) at 0.98 eV; (+3/+1) at 1.71 eV; (+1/−1) at 2.25 eV. Not all of that is settled. A still larger cell might move (+5/+3) by up to as much again, either way.", "The level (+3/+1) takes more than one electron at once (negative U), and there the charge +2 lies 0.52 eV higher. The level (+1/−1) takes more than one electron at once (negative U), and there the charge 0 lies 0.11 eV higher.", "At a charge of −1, it has 2 Ti at 2.35 Å and 5 O at 2.42 to 2.80 Å, and one O atom has moved 0.9 Å away from it. At a charge of +1, it has 2 O at 1.80 to 2.06 Å. At a charge of +3, it has 4 O at 1.75 to 2.04 Å. At a charge of +5, it has 4 O at 1.51 to 1.82 Å, and one O atom has moved 1.0 Å towards it.", "From its element at 0 K, whatever else that would form, it costs 1.20 eV less.", "At a charge of −1 the defect can capture a hole from the valence-band top, which frees 2.10 eV. The atoms then move, by 3.1 amu^½ Å in mass-weighted distance, and give 1.18 eV to phonons, so the emission peaks at 0.92 eV. Of that relaxation, 0.27 eV is the correction for the cell's size, mostly for the ions' polarisation beyond it. The motion and its forces are only those within the cell. By the forces that set off that motion, the phonons' mean energy is 44 meV, and so the Huang–Rhys factor is 27. That makes the band 0.54 eV wide at half its height in the cold, and 0.64 eV at 300 K. The two states' parabolas cross 0.18 eV up, which is the classical barrier to capture without light. Any error in HSE06's gap passes into these energies. This capture is at the level (0/−1), 2.10 eV above the valence-band top and 1.54 eV below the conduction-band bottom. That isn't among the levels above, since the state at a charge of 0 misses being stable by 0.11 eV where it comes nearest. In that state, with one unpaired electron and 84% of the atoms' spin on one O and one Cl, it has 4 O at 2.14 to 2.56 Å and 3 Ti at 2.38 to 2.57 Å, and one O atom has moved 0.9 Å away from it. Stiff modes rule the phonons' mean energy, so the Huang–Rhys factor is a lower bound. The hole is taken from its band's edge, though by this method it first traps itself in this crystal, by 0.35 eV, which would lower the zero-phonon line by as much. In our tests in GaN, this method's emission peaks were 0.15 to 0.9 eV too low.", "At a charge of +5 the correction for the cell's size is 2.0 eV. It takes the charge as a point, and hasn't been tested here at so high a charge, so what rests on that state is less sure than usual. The search stops at a charge of +5, though the defect has more electrons to lose. So a level may be missing, and the formation energy too high where the Fermi level is low.", "At a charge of +5, but for the move of the valence-band top to HSE06's, holes are bound hardly more deeply than in the perfect crystal, if at all, and may lie on the host. So that charge isn't counted. Whether a charge more positive than +3 is stable isn't known, since that turns on an energy that this method can't give.", "These numbers aren't settled, and are only for information. With the Fermi level at the valence-band top, the formation energy came out at −2.05 eV at a charge of +5 and −1.16 eV at +4. Counted from the valence-band top, the runs put the level (+5/+3) at 0.83 eV.", "Cl₂ is taken as no richer than at 1000 K and 1 bar, and all else is at 0 K. With the Fermi level less than 0.13 eV above the valence-band top its energy is below zero, so it would form until it had pushed the Fermi level back.", "This defect has no settled list of stable charges in HSE06 or DD-RSH-CAM, so the functionals aren't compared on those, or on whether it has donor or acceptor levels. Of the levels that can be compared, (+3/+1) differs most: r²SCAN, HSE06 and DD-RSH-CAM put it 47%, 52% and 53% of the way up their gaps, and differ by 6% of the gap. Levels that aren't settled in HSE06 or DD-RSH-CAM are left out of this comparison, and the functionals may differ more on those. These results aren't independent: each hybrid starts from r²SCAN's structures and spins and tries no other charge, and r²SCAN takes HSE06's band edges.", "Across a series of dopants between the atoms in this crystal, r²SCAN, HSE06 and DD-RSH-CAM mostly agree on the trend of the levels that all three give as values. Among 14 dopants, 55 pairs of those levels have the same charges and lie at least 5% of the gap apart in some functional, and all three put 48 of these pairs in the same order. That leaves out any level that one of them doesn't settle, on which they may agree less. On whether a dopant can turn positive, negative, both or neither anywhere in the gap, they agree for 9 of the 9 whose stable charges all three give."]}, "run_times": {"this_property": ["Our DFT code, r²SCAN single point (6 atoms, 147 k-points): 3 s on 4 vCPUs (AMD EPYC).", "Our DFT code, HSE06 single point with band energies (6 atoms, 147 k-points, bands at 5 k-points): 23 s on 16 vCPUs (AMD EPYC).", "Our DFT code, r²SCAN single point with band energies (6 atoms, 243 k-points, bands at 4 k-points): 7 s on 4 vCPUs (AMD EPYC).", "Our DFT code, r²SCAN DFPT Γ-point phonons, permittivity and Born charges with their ground state (6 atoms, 200 k-points, further k-points of its own for the field's response): 23 s on 4 vCPUs (Intel Xeon).", "pydefect, finite-size charge corrections, 38 runs: 1 to 3 s each on 4 vCPUs (AMD EPYC), summing to 81 s.", "Its runs, timed or not, include those on the perfect crystal, and any on an element, but not those behind its hull of competing phases."]}}